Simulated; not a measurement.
{"formula": "La2BiO5", "space_group": "P2_1/c", "property": "Bader charges", "method": {"name": "r²SCAN, with Bader's analysis of the density", "program": "our DFT code", "known_error": "In our tests on over 100 crystals, our DFT code's and VASP's mean charges of an element differed by 0.01 e in the median, and by about 0.3 e at most, in perchlorates, where our DFT code's match a calculation with all the electrons."}, "notes": ["Sites are numbered by element in the order of the structure's list, and are given only where an element's atoms differ by 0.05 e or more.", "A Bader charge is not an oxidation state: in a salt it's usually smaller, and in an alloy it also counts how the atoms share the space.", "Our own script averages the atoms' charges, and gives any maximum of the density on a bond between two like atoms of a non-metal or metalloid to those atoms.", "Electrons between the atoms, as in an electride, count as an atom's unless the density has a maximum there.", "The values leave out spin–orbit coupling."], "caution": "The crystal's structure or ground state is in some doubt; see the notes after the results.", "values": {"mean_charges_e": {"La": 2.16, "Bi": 2.1, "O": -1.28}, "charges_of_unlike_sites_e": {"O1": -1.3, "O2": -1.38, "O3": -1.3, "O4": -1.18, "O5": -1.26}, "mean_basin_volumes_Å3": {"La": 18.6, "Bi": 17.4, "O": 14.8}}, "structure": {"cell": {"a": 9.864, "b": 7.71, "c": 7.077, "beta": 106.83}, "sites": [["La", "4e", 0.0169, 0.1279, 0.24], ["La", "4e", 0.3573, 0.1294, 0.051], ["Bi", "4e", 0.3197, 0.6078, 0.0621], ["O", "4e", 0.0993, 0.626, 0.984], ["O", "4e", 0.1082, 0.1159, 0.9406], ["O", "4e", 0.2825, 0.1, 0.3512], ["O", "4e", 0.3287, 0.6787, 0.3731], ["O", "4e", 0.4472, 0.1052, 0.7547]], "relaxed_in": "r²SCAN", "starting_structure": "a calculated one from the Alexandria database"}, "ground_state": {"method": "r²SCAN", "program": "our DFT code", "energy_above_hull_meV_per_atom": 82, "magnetic_order": "none"}, "notes_on_the_results": {"notes": ["The remaining notes are on the crystal's structure and ground state.", "The ground state's bands, in r²SCAN, touch or overlap only slightly, and that functional can close a real gap."]}, "run_times": {"this_property": ["Our DFT code, r²SCAN single point with Bader charges (32 atoms, 200 k-points): 65 s on 16 vCPUs (AMD EPYC)."]}}